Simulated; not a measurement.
{"fragment": "SiH4", "formula": "SiH4", "face": "ScSi(010)", "about": "Part of a network of reactions for the thermal atomic layer deposition of ScSi on itself. The slab was cut from the crystal at rev-vdW-DF2's lattice (a = 3.975, b = 9.870, c = 3.658 Å), and is 7.6 Å thick, with its lowest 50% of atoms held and Sc and Si outermost. In rev-vdW-DF2 it had the lowest surface energy of 26 endings of 9 low-index faces that aren't polar, each in its smallest cell, at chemical potentials midway between those of the film's equilibria with its two neighbouring solids. In rev-vdW-DF2's tests of this slab with Cl, CO and an adatom, a finer k-mesh than the energies' moved an energy of adsorption by up to 0.01 eV (0.6%), a wider cell (where the site was the same) by 0.007 eV (0.3%), and more held layers by 0.02 eV (1.1%), where the percentages are of those energies' mean size. Its low work function can bring the program's warning of density in the vacuum, but 7.5 Å more vacuum moved the energies of HN(CH₃)₂, CH₃ and Br by at most 0.001 eV (0.1% of their binding).", "method": "Plane-wave PAW DFT. rev-vdW-DF2 made the structures and vibrations, from starts that learned potentials proposed, and r²SCAN+rVV10, optB88-vdW and RPBE are single points on those structures. optB88-vdW is close kin to rev-vdW-DF2, so their agreement shows little, and RPBE has no dispersion, so it binds large fragments too weakly. A star marks what is adsorbed. Each fragment is alone in its cell on a clean face, where a film that grows is crowded and rough. Energies are electronic, with no zero-point energy unless they say so. The slab is Sc32Si32, with its lowest 32 atoms held, in a cell of 1.16 nm² by 25 Å, with a dipole correction. Its k-mesh is 2×2 shifted for structures and 3×3 for energies, which are extrapolated from a Gaussian smearing of 0.2 eV. Each energy had a search for lower electronic states. rev-vdW-DF2's also tested for a magnet, and the other methods have spin only where it found one. Free molecules and solids were relaxed in rev-vdW-DF2 too, in cells and meshes of their own, and each method has one cutoff for them and the slab. Atoms count as bonded within 1.22 times the sum of their covalent radii plus 0.1 Å, and hollows of different stacking aren't told apart. Wavenumbers are with the slab held still, so by the reduced mass the stretch of a bond to one of its atoms is too low, by up to about half where that atom is much the lighter.", "search": "The learned potential PET-MAD relaxed 32 starts, which were made by bringing the free molecule down onto the face, and as that could put its centre on the slab, 24 more that were docked. It then tried 16 changes to the lowest. Another learned potential relaxed 96 more starts. DFT relaxed 5 of the proposed structures.", "known_errors": ["Against 9 binding energies of H, O and small molecules on Ru, Rh and Ir, derived from measurements, the mean absolute error was 0.33 eV (29% of the mean size) in rev-vdW-DF2, 0.49 (43%) in r²SCAN+rVV10, 0.33 (29%) in optB88-vdW and 0.29 (25%) in RPBE. In rev-vdW-DF2, all of them were too strong. RPBE's error is mostly that of NH₃ and two alkanes, which it binds too weakly or not at all. In rev-vdW-DF2, 7 differences between them of over 0.2 eV (0.61 on average) were 25% off, and 100% had the right sign. So rev-vdW-DF2 missed our pass mark (0.2 eV and 25%, with differences under 50% off and 85% right in sign). Trends between faces are barely tested. No measured case had a halogen, a precursor or a large ligand, or was on Mo or a compound.", "A random 75 early fragments were searched again, about three times as hard and from another seed. In rev-vdW-DF2 that found a state over 0.1 eV lower (3% of a mean formation energy) in 6 of them, by at most 0.8 eV. The larger ones among them had had about 50 to 65 starts on PET-MAD, where later ones have 112."], "adsorption_energy_eV": {"reaction": "SiH4(g) → SiH4*", "rev-vdW-DF2": -1.08, "r²SCAN+rVV10": -1.17, "optB88-vdW": -1.11, "RPBE": -0.63, "range": "0.54 eV, 54% of their mean size (0.09 eV without RPBE)", "signs": "agree"}, "desorption": {"about": "Whole, by detailed balance with an ideal gas, assuming that every collision sticks with no barrier, on 15 sites a nm². It may react sooner. The adsorbate's atoms vibrate harmonically on a rigid slab, with imaginary modes and those under 50 cm⁻¹ raised to that, which understates the entropy of what is loosely bound.", "°C": [200, 300, 400], "rev-vdW-DF2_zero_point_change_on_adsorbing_eV": -0.01, "free_energy_of_adsorption_at_10_Pa_eV": {"rev-vdW-DF2": [-0.01, 0.22, 0.44], "r²SCAN+rVV10": [-0.1, 0.13, 0.35], "optB88-vdW": [-0.04, 0.19, 0.41], "RPBE": [0.45, 0.67, 0.9]}, "log10_rate_constant_per_s": {"rev-vdW-DF2": [4.1, 6.0, 7.4], "r²SCAN+rVV10": [3.1, 5.2, 6.7], "optB88-vdW": [3.7, 5.8, 7.2], "RPBE": [8.9, 10.0, 10.8], "range": [5.8, 4.8, 4.1], "range_without_RPBE": [1.0, 0.8, 0.7]}}, "in_rev-vdW-DF2": {"bonded": "Si to 2 Sc; H to 1 Sc (×2)", "bonds_to_the_slab_Å": {"Si1–Sc(s)": [2.77, 2.77], "H4–Sc(s)": [1.98], "H5–Sc(s)": [1.98]}, "own_bonds_Å": {"Si1–H2": 1.5, "Si1–H3": 1.5, "Si1–H4": 1.71, "Si1–H5": 1.71}, "bader_charge_e": -0.95, "bader_charges_e": {"Si1": 1.69, "H2": -0.67, "H3": -0.67, "H4": -0.65, "H5": -0.65}, "work_function_eV": {"clean": 2.93, "with_it": 3.79}, "d_band_centre_of_the_bonded_atoms_when_clean_eV": 1.38, "largest_move_of_a_slab_atom_Å": 0.17, "wavenumbers_cm-1": "63 165 197 250 354 681 692 860 890 1052 1136 1248 1323 2074 2076", "poses_and_their_eV_above_it_on_the_structures_mesh": [["Si to 2 Sc; H to 1 Sc (×2)", 0.0], ["Si to 4 Sc and 1 Si; H to 2 Sc (×2)", 0.28]], "structure_Å": "Si1 0.00 0.00 2.30; H2 -0.89 0.82 3.20; H3 0.89 -0.82 3.20; H4 1.15 1.25 2.10; H5 -1.15 -1.25 2.10; Sc(s) 1.16 1.26 0.13; Sc(s) -1.16 -1.26 0.13"}, "run_times": ["a search for a fragment's poses with the learned potential PET-MAD (69 atoms): 219 s on 16 vCPUs (AMD EPYC).", "relaxations with a learned potential, and not DFT (69 atoms): 13 s on one shared H100.", "rev-vdW-DF2 relaxation of a slab, 6 runs (64 to 69 atoms): 40 to 146 s each on 16 vCPUs (AMD EPYC, Intel Xeon).", "rev-vdW-DF2 single point on a slab, with a search for lower electronic states, 3 runs (64 to 69 atoms): 26 to 397 s each on 16 vCPUs (AMD EPYC, Intel Xeon).", "r²SCAN+rVV10 single point on a slab, with a search for lower electronic states, 2 runs (64 to 69 atoms): 99 to 136 s each on 16 vCPUs (AMD EPYC, Intel Xeon).", "optB88-vdW single point on a slab, with a search for lower electronic states, 2 runs (64 to 69 atoms): 34 to 61 s each on 16 vCPUs (AMD EPYC, Intel Xeon).", "RPBE single point on a slab, with a search for lower electronic states, 2 runs (64 to 69 atoms): 48 to 72 s each on 16 vCPUs (Intel Xeon).", "rev-vdW-DF2 force constants of an adsorbate by finite differences in the DFT code (69 atoms): 540 s on 16 vCPUs (Intel Xeon)."]}